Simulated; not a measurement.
{"formula": "Cs3Sn2GeBr9", "space_group": "P-3m1", "property": "orbital make-up of the electronic states", "method": {"name": "r²SCAN+rVV10, with Löwdin's projections of the states", "program": "our DFT code", "known_error": "In our tests on 61 crystals, our DFT code and VASP agreed within 0.05 eV on a centre and 1 point on a share nine times in ten, but another choice of orbitals often changes a share by 10 to 60% of itself, and typically moves a centre by 0.1 eV, or by 0.3 for an early metal's d and 0.7 for a metal's p."}, "notes": ["Our DFT code projects the states on free atoms' orbitals, made orthogonal by Löwdin's method, and our own script averages over energy, so counts and shares are approximate.", "A shell's centre is the mean energy of the middle 80% of its filled states, over all its element's atoms, and its marks are the means around their 10% and 90% points. Its count includes its share of the bonds, so a formally empty shell has one too.", "Energies are from the valence-band top, and states are counted down to −17 eV. A shell may have gaps between its marks, so its centre is a mean and needn't be a level. Weight in a distant band can pull a mark far out, and the centre too.", "The shares of the highest filled and the lowest empty state are means over any states that are degenerate with them. Those within 0.3 eV can differ, since a flatter band nearby can outweigh that state.", "The rest of the states lies in shells that aren't named, such as most elements' outer s, or in no orbital, as between the atoms. Most metals' empty p shells aren't projected on, so their neighbours' counts and shares take in part of that weight.", "The empty d shell of Cs isn't projected on, so the other atoms' shares take in part of that weight.", "These states are calculated without spin–orbit coupling, which would split Br 4p, Cs 5p and Sn 5p, and could mix or swap the make-up of the band edges.", "The remaining notes are on the crystal's structure and ground state.", "The ground state's two gaps alone don't show whether spin–orbit coupling has inverted the bands.", "With spin–orbit coupling a gap in r²SCAN+rVV10 is usually too narrow, unless the bands are inverted, so it needn't be nearer the real one than the gap without."], "caution": "Some of these results are doubtful; see the notes after them.", "structure": {"cell": {"a": 8.024, "c": 9.83}, "sites": [["Cs", "1a", 0, 0, 0], ["Cs", "2d", "1/3", "2/3", 0.3359], ["Sn", "2d", "1/3", "2/3", 0.8261], ["Ge", "1b", 0, 0, 0.5], ["Br", "3e", 0.5, 0, 0], ["Br", "6i", 0.1617, 0.8383, 0.6609]], "relaxed_in": "r²SCAN+rVV10", "starting_structure": "a calculated one from the Alexandria database"}, "values": {"filled_shells": {"Cs 5p": {"electrons_per_atom": 6.0, "centre_eV": -9.43, "lower_mark_eV": -9.5, "upper_mark_eV": -9.4}, "Sn 5s": {"electrons_per_atom": 1.9, "centre_eV": -6.57, "lower_mark_eV": -10.1, "upper_mark_eV": -1.7}, "Sn 5p": {"electrons_per_atom": 1.6, "centre_eV": null, "lower_mark_eV": null, "upper_mark_eV": -2.8}, "Ge 4s": {"electrons_per_atom": 1.9, "centre_eV": -7.9, "lower_mark_eV": -11.3, "upper_mark_eV": -2.1}, "Ge 4p": {"electrons_per_atom": 1.7, "centre_eV": null, "lower_mark_eV": null, "upper_mark_eV": -2.5}, "Br 4p": {"electrons_per_atom": 5.5, "centre_eV": -3.88, "lower_mark_eV": -5.8, "upper_mark_eV": -2.9}}, "shares_within_0.3_eV_of_the_valence_band_top_percent": {"Br 4p": 51, "Sn 5s": 27, "Ge 4s": 11, "Sn 5p": 6, "Ge 4p": 3, "the rest": 2}, "shares_within_0.3_eV_of_the_conduction_band_bottom_percent": {"Sn 5p": 55, "Ge 4p": 28, "Br 4p": 4, "the rest": 13}, "shares_of_the_highest_filled_state_percent": {"Br 4p": 57, "Sn 5s": 30, "Ge 4s": 12, "the rest": 1}, "shares_of_the_lowest_empty_state_percent": {"Sn 5p": 57, "Ge 4p": 29, "the rest": 14}}, "ground_state": {"method": "r²SCAN+rVV10", "program": "our DFT code", "energy_above_hull_meV_per_atom": 15, "magnetic_order": "none"}, "notes_on_the_results": {"notes": ["Part of Sn 5p lies far down, among the s bands, which pull its lower mark down to −16.2 eV, and can pull its centre too, which comes out at −6.42 eV, so neither is given as a value.", "Part of Ge 4p lies far down, among the s bands, which pull its lower mark down to −16.2 eV, and can pull its centre too, which comes out at −6.32 eV, so neither is given as a value.", "The highest energy at which Cs 5p holds most of the states is −9.34 eV, with no empty range between that and the next filled states.", "At the valence-band top the band is so light that few k-points lie near it, so the shares within 0.3 eV of it may be off by 10 points.", "The remaining notes are on the crystal's structure and ground state.", "In r²SCAN+rVV10, a gap as narrow as this crystal's is often half the real one, or less."]}, "run_times": {"this_property": ["Our DFT code, r²SCAN+rVV10 single point with density of states (15 atoms, 75 k-points, 384-point k-mesh for the density of states): 34 s on 16 vCPUs (Intel Xeon)."]}}